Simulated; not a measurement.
{"formula": "Ca2Rh5Ga4", "space_group": "Fmmm", "property": "Bader charges", "method": {"name": "r²SCAN, with Bader's analysis of the density", "program": "our DFT code", "known_error": "In our tests on over 100 crystals, our DFT code's and VASP's mean charges of an element differed by 0.01 e in the median, and by about 0.3 e at most, in perchlorates, where our DFT code's match a calculation with all the electrons."}, "notes": ["Sites are numbered by element in the order of the structure's list, and are given only where an element's atoms differ by 0.05 e or more.", "A Bader charge is not an oxidation state: in a salt it's usually smaller, and in an alloy it also counts how the atoms share the space.", "Our own script averages the atoms' charges, and gives any maximum of the density on a bond between two like atoms of a non-metal or metalloid to those atoms.", "Electrons between the atoms, as in an electride, count as an atom's unless the density has a maximum there."], "values": {"mean_charges_e": {"Ca": 1.45, "Rh": -0.82, "Ga": 0.3}, "charges_of_unlike_sites_e": {"Rh1": -0.84, "Rh2": -0.69, "Rh3": -0.94}, "mean_basin_volumes_Å3": {"Ca": 14.4, "Rh": 22.0, "Ga": 15.4}}, "structure": {"cell": {"a": 5.757, "b": 9.699, "c": 14.327}, "sites": [["Ca", "8i", 0, 0, 0.3734], ["Rh", "4a", 0, 0, 0], ["Rh", "8e", 0.25, 0.25, 0], ["Rh", "8f", 0.25, 0.25, 0.25], ["Ga", "16m", 0, 0.1581, 0.1309]], "relaxed_in": "r²SCAN", "starting_structure": "a calculated one from the Alexandria database"}, "ground_state": {"method": "r²SCAN", "program": "our DFT code", "energy_above_hull_meV_per_atom": 54, "magnetic_order": "none"}, "run_times": {"this_property": ["Our DFT code, r²SCAN single point with Bader charges (11 atoms, 448 k-points): 52 s on 4 vCPUs (AMD EPYC)."]}}